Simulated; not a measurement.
{"material": "amorphous SiO₂/largely crystalline HfO₂ with an oxide layer of 50% Dy and 50% Sn", "family": "dipole layers between amorphous silica and largely crystalline hafnia", "design": {"dopant": "Sn", "codopant": "Dy", "share": 50}, "added_cations_1e14_per_cm2": {"Dy": 3.63, "Sn": 3.63}, "method": "Learned potentials made this structure. NEP89 quenched the two films, and PET-MAD relaxed them, and then, with every mass set to 25 u, melted the middle of the stack at 5000 K, held it at 3200 K for 4.5 ps, cooled it to 1400 K in 9 ps and then to 100 K, and relaxed it. r²SCAN in our DFT code at 500 eV (PAW, Γ point, dipole correction) then relaxed it for up to 12 steps, towards 0.12 eV/Å. Atoms tagged 0 stayed where the potentials put them, and those tagged 2 moved as one body. The undoped stacks' and crystalline oxides' values were calculated beforehand in our DFT code, with the same PAW files. A threshold shift is the vacuum step of a blank, which is the same stack with a layer of HfO₂, less this stack's. The learned potential is poor for open 4f shells, so it melted Y in place of Dy, and only the DFT relaxation tells the two apart. There Dy is trivalent, with its 4f electrons held in the core, so their levels are left out of the gap.", "check_against_measurements": "This method missed its check: for six elements, differences between mean shifts were 0.32 V off, where 0.25 was allowed and predicting no change gives 0.44. That supports a large change's direction, and not its size. The other quantities are unchecked. Measured with Dy alone, in other stacks: about −0.25 V from a 1 nm cap, of which an unknown share reached the interface (Van Elshocht et al., Journal of Vacuum Science and Technology B 27, 209, 2009). No measured shift was compared for Sn.", "limits": "There is no silicon channel, gate metal or fixed charge, and the layer was put at the interface by hand. The potentials have no explicit long-range electrostatics. PET-MAD's energies favour large dipoles more than r²SCAN's do, so it probably exaggerates differences between layers. The slab's free faces can set its gap. The melt's height is fixed by an assumed volume for each oxide, which the added thickness mostly repeats.", "note": "This is one small glass. Its step scatters from glass to glass by 0.6 to 1.2 V, depending on the layer, so only the mean of many is a prediction. A state's shares are as our DFT code divides it among the atoms, and another division would give other shares.", "caution": "Some of these results are doubtful; see the notes after them.", "zero_of_the_shifts": "The blank only adds HfO₂ to HfO₂, which should shift nothing, yet its vacuum step lies 0.26 ± 0.05 V from that of the stack with no layer, for an unknown cause. So the zero of these shifts is unsure by about that much, and those from the blank were mostly more negative than the measured ones. This layer's mean shift is negative from the blank and positive from the stack with no layer, so the calculation doesn't show which way it moves a threshold.", "threshold_shift_of_all_cells_V": {"mean": -0.231, "standard_error": 0.069, "cells": 121, "mean_from_the_stack_with_no_layer": 0.03}, "r2SCAN": {"vacuum_step_hafnia_less_silica_eV": -1.52, "slab_gap_eV": 0.427, "highest_filled_state_shares": {"O": 0.93, "Si": 0.07, "Hf": 0.0, "Dy": 0.0, "Sn": 0.0}, "lowest_empty_state_shares": {"O": 0.51, "Si": 0.0, "Hf": 0.04, "Dy": 0.0, "Sn": 0.45}, "threshold_shift_V": 0.291, "largest_force_left_eV_per_angstrom": 0.401, "dopants": {"Dy": {"effective_coordination_number": 5.68, "oxygen_bond_angstrom": 2.304, "share_of_its_oxygens_on_Si": 0.32, "share_of_its_oxygens_on_Hf": 0.86}, "Sn": {"effective_coordination_number": 4.74, "oxygen_bond_angstrom": 2.004, "share_of_its_oxygens_on_Si": 0.58, "share_of_its_oxygens_on_Hf": 0.58}}, "Si_O_Si_bridges": 40, "oxygens_on_one_Si": 15, "O_O_bonds": 0}, "structure_from_the_learned_potentials": {"cell_angstrom": [10.5, 10.5, 29.0], "elements": "O Si O O Si Si O O O O O Si O Si O Si O O Si O O O O Si Si O Si O Si O Si O O O Si Si O O Si O O O Si O Si O Si Si Si O O O Si Si O O O Si O O O O O O O Si O O O O O O O O O Hf Hf O O O O O O O O Hf O O O O O O O Hf O O O O O O Hf Hf O O O O Hf O Hf Hf O O O Hf Hf O O O O Hf O O O Hf O Hf O O O Hf Hf Hf O Hf O Hf O Hf Hf Hf Hf O O Hf Dy Sn O O O O O O O O O Sn Sn Dy O O Sn O O Dy O Dy", "tags": "1000001100100110001011011011110010101011100100010011000011100010000010102122111222221221122212122111122111111221111212211121222222222211112211111111111111111111111111", "positions_angstrom": [[8.397, 9.472, 9.489], [5.124, 1.172, 6.094], [5.323, 3.706, 8.432], [8.865, 1.651, 5.797], [7.66, 2.62, 6.316], [10.136, 1.412, 6.767], [0.064, 3.515, 12.797], [4.137, 0.436, 10.153], [8.237, 4.099, 6.063], [4.528, 6.225, 8.438], [2.314, 7.593, 11.882], [8.641, 9.618, 7.924], [7.549, 8.554, 5.072], [5.496, 0.601, 11.027], [4.726, 3.614, 11.819], [0.167, 6.698, 8.458], [8.772, 8.165, 7.222], [3.753, 8.69, 8.899], [3.054, 10.092, 9.308], [9.89, 0.076, 7.645], [2.173, 2.721, 11.332], [5.846, 8.398, 15.417], [0.75, 8.021, 7.662], [9.802, 7.534, 11.454], [1.688, 9.085, 11.824], [2.434, 0.303, 7.958], [7.302, 8.672, 10.397], [8.19, 7.783, 11.404], [3.217, 3.975, 11.37], [5.253, 0.913, 12.571], [5.025, 7.752, 8.482], [9.002, 6.321, 5.254], [6.287, 1.726, 10.123], [10.246, 2.674, 7.796], [0.12, 3.682, 14.41], [6.013, 2.256, 8.629], [0.066, 8.896, 11.956], [3.163, 4.462, 7.035], [9.69, 3.071, 9.28], [3.26, 4.444, 9.815], [6.372, 9.745, 11.127], [3.552, 1.296, 5.714], [1.809, 5.321, 6.732], [2.515, 9.74, 13.121], [9.44, 5.14, 6.282], [1.423, 5.681, 8.285], [2.34, 0.419, 6.348], [7.343, 3.235, 15.39], [8.935, 7.883, 5.613], [7.305, 10.165, 7.199], [1.888, 9.8, 10.38], [1.035, 7.7, 17.294], [4.047, 4.688, 8.427], [1.264, 8.144, 6.113], [5.156, 1.198, 7.732], [0.493, 4.634, 6.012], [6.285, 7.799, 9.496], [0.664, 2.365, 11.78], [8.876, 4.268, 9.719], [9.471, 5.82, 7.759], [0.996, 1.225, 5.942], [10.416, 8.448, 5.209], [10.184, 6.414, 12.548], [2.024, 6.709, 5.866], [6.22, 2.295, 5.604], [6.49, 9.203, 6.151], [7.465, 2.416, 7.92], [5.609, 8.139, 7.007], [10.302, 7.13, 9.947], [2.268, 9.375, 5.825], [10.345, 2.12, 10.385], [5.518, 10.246, 5.416], [4.302, 5.049, 23.878], [8.016, 5.15, 20.462], [6.786, 10.298, 22.11], [8.261, 3.298, 23.497], [4.354, 6.821, 19.586], [9.716, 3.462, 18.349], [8.103, 8.889, 19.393], [1.536, 3.295, 22.111], [4.304, 8.547, 23.874], [6.783, 3.299, 22.114], [9.508, 3.307, 21.91], [4.304, 1.548, 23.875], [6.593, 6.768, 18.107], [5.671, 5.049, 22.405], [4.261, 10.3, 21.918], [7.575, 2.071, 16.55], [9.249, 3.467, 15.284], [1.536, 6.795, 22.114], [1.862, 1.543, 23.925], [9.556, 1.55, 23.863], [0.101, 10.36, 18.099], [0.423, 5.046, 22.396], [7.204, 2.896, 13.793], [7.116, 8.549, 23.926], [1.861, 5.043, 23.926], [0.363, 1.422, 20.255], [5.709, 8.097, 20.275], [5.609, 1.565, 20.216], [6.424, 1.32, 18.252], [0.426, 8.544, 22.394], [4.258, 6.8, 21.919], [5.32, 5.153, 20.318], [8.191, 1.309, 19.326], [2.57, 7.458, 19.652], [10.165, 9.026, 16.543], [0.984, 5.244, 17.725], [6.997, 8.591, 16.966], [0.426, 1.544, 22.393], [7.117, 1.547, 23.924], [0.67, 5.184, 14.824], [3.259, 4.625, 18.9], [7.579, 6.999, 19.859], [4.548, 3.262, 19.818], [1.862, 8.546, 23.925], [1.671, 2.236, 17.546], [6.785, 6.798, 22.115], [1.539, 10.296, 22.108], [2.406, 6.152, 16.61], [2.765, 2.359, 19.968], [6.654, 3.52, 18.743], [9.555, 5.05, 23.87], [8.402, 3.396, 19.84], [9.556, 8.547, 23.866], [8.262, 6.796, 23.498], [4.256, 3.304, 21.92], [9.509, 6.799, 21.909], [7.114, 5.048, 23.928], [3.007, 3.294, 23.504], [8.262, 10.297, 23.495], [5.673, 1.548, 22.403], [9.512, 10.299, 21.909], [3.008, 10.294, 23.501], [0.227, 8.635, 20.291], [1.411, 3.624, 19.057], [3.357, 2.219, 14.161], [0.687, 6.89, 19.328], [3.008, 6.794, 23.504], [5.674, 8.549, 22.403], [9.459, 10.242, 19.787], [3.328, 4.446, 16.131], [0.624, 5.065, 20.305], [3.281, 2.429, 16.259], [9.315, 5.559, 16.782], [5.224, 2.674, 13.474], [0.637, 1.0, 12.597], [5.84, 10.045, 17.722], [3.058, 0.275, 15.75], [7.324, 4.768, 16.042], [1.02, 2.511, 15.121], [0.255, 10.398, 15.269], [9.272, 6.623, 18.691], [2.53, 7.193, 14.82], [2.66, 4.954, 12.503], [1.751, 0.777, 14.214], [1.54, 6.331, 13.242], [3.937, 8.975, 14.855], [4.09, 6.743, 17.448], [5.477, 3.155, 15.476], [2.169, 0.408, 19.395], [8.442, 10.05, 16.839], [4.604, 2.362, 17.805], [9.847, 1.655, 16.818], [8.803, 7.583, 16.122], [5.453, 4.84, 17.134]]}, "structure_after_r2SCAN": {"cell_angstrom": [10.5, 10.5, 29.0], "elements": "O Si O O Si Si O O O O O Si O Si O Si O O Si O O O O Si Si O Si O Si O Si O O O Si Si O O Si O O O Si O Si O Si Si Si O O O Si Si O O O Si O O O O O O O Si O O O O O O O O O Hf Hf O O O O O O O O Hf O O O O O O O Hf O O O O O O Hf Hf O O O O Hf O Hf Hf O O O Hf Hf O O O O Hf O O O Hf O Hf O O O Hf Hf Hf O Hf O Hf O Hf Hf Hf Hf O O Hf Dy Sn O O O O O O O O O Sn Sn Dy O O Sn O O Dy O Dy", "tags": "1000001100100110001011011011110010101011100100010011000011100010000010102122111222221221122212122111122111111221111212211121222222222211112211111111111111111111111111", "positions_angstrom": [[8.401, 9.449, 9.494], [5.124, 1.172, 6.094], [5.323, 3.706, 8.432], [8.865, 1.651, 5.797], [7.66, 2.62, 6.316], [10.136, 1.412, 6.767], [-0.182, 3.401, 12.683], [4.047, 0.444, 10.162], [8.237, 4.099, 6.063], [4.528, 6.225, 8.438], [2.246, 7.446, 11.732], [8.641, 9.618, 7.924], [7.549, 8.554, 5.072], [5.435, 0.557, 10.986], [4.472, 3.337, 11.672], [0.167, 6.698, 8.458], [8.772, 8.165, 7.222], [3.753, 8.69, 8.899], [3.013, 10.066, 9.29], [9.89, 0.076, 7.645], [1.844, 2.709, 11.094], [5.522, 8.096, 15.236], [0.75, 8.021, 7.662], [9.686, 7.465, 11.41], [1.615, 8.936, 11.718], [2.434, 0.303, 7.958], [7.275, 8.658, 10.359], [8.099, 7.758, 11.411], [3.003, 3.842, 11.245], [5.167, 0.747, 12.56], [5.025, 7.752, 8.482], [9.002, 6.321, 5.254], [6.25, 1.695, 10.121], [10.246, 2.674, 7.796], [-0.144, 3.595, 14.276], [6.013, 2.256, 8.629], [0.01, 8.773, 11.956], [3.163, 4.462, 7.035], [9.514, 3.06, 9.205], [3.187, 4.443, 9.768], [6.32, 9.721, 11.056], [3.552, 1.296, 5.714], [1.809, 5.321, 6.732], [2.347, 9.589, 13.075], [9.44, 5.14, 6.282], [1.423, 5.681, 8.285], [2.34, 0.419, 6.348], [6.951, 3.13, 15.239], [8.935, 7.883, 5.613], [7.305, 10.165, 7.199], [1.824, 9.717, 10.328], [0.465, 7.439, 16.967], [4.047, 4.688, 8.427], [1.264, 8.144, 6.113], [5.156, 1.198, 7.732], [0.493, 4.634, 6.012], [6.293, 7.76, 9.47], [0.382, 2.268, 11.617], [8.806, 4.3, 9.701], [9.471, 5.82, 7.759], [0.996, 1.225, 5.942], [10.416, 8.448, 5.209], [10.034, 6.292, 12.466], [2.024, 6.709, 5.866], [6.22, 2.295, 5.604], [6.49, 9.203, 6.151], [7.465, 2.416, 7.92], [5.609, 8.139, 7.007], [10.25, 7.12, 9.933], [2.268, 9.375, 5.825], [9.968, 1.973, 10.312], [5.518, 10.246, 5.416], [3.64, 4.957, 23.545], [7.49, 5.023, 20.128], [6.125, 10.206, 21.777], [7.6, 3.206, 23.164], [3.613, 6.714, 19.39], [9.191, 3.341, 18.113], [7.389, 8.732, 19.262], [0.875, 3.203, 21.778], [3.642, 8.455, 23.541], [6.122, 3.207, 21.781], [8.847, 3.214, 21.577], [3.643, 1.456, 23.542], [6.144, 6.67, 17.734], [5.01, 4.957, 22.072], [3.6, 10.208, 21.584], [7.228, 1.914, 16.331], [8.98, 3.393, 15.146], [0.875, 6.703, 21.78], [1.2, 1.451, 23.592], [8.895, 1.458, 23.53], [0.0, 10.129, 17.943], [-0.239, 4.953, 22.063], [6.898, 2.857, 13.647], [6.454, 8.457, 23.592], [1.199, 4.95, 23.593], [-0.264, 1.414, 19.881], [5.024, 7.962, 19.905], [5.062, 1.444, 19.919], [5.89, 1.224, 17.978], [-0.236, 8.452, 22.061], [3.596, 6.708, 21.586], [4.832, 5.09, 19.941], [7.593, 1.2, 19.128], [1.909, 7.583, 19.291], [9.799, 8.891, 16.255], [0.482, 5.043, 17.507], [6.633, 8.415, 16.772], [-0.235, 1.452, 22.06], [6.455, 1.455, 23.591], [0.441, 5.082, 14.7], [2.57, 4.483, 18.949], [6.904, 6.822, 19.613], [4.069, 3.161, 19.526], [1.2, 8.454, 23.592], [1.157, 2.041, 17.455], [6.124, 6.706, 21.782], [0.877, 10.203, 21.775], [1.897, 5.955, 16.353], [2.299, 2.008, 19.8], [6.064, 3.387, 18.435], [8.893, 4.958, 23.537], [7.852, 3.258, 19.576], [8.895, 8.454, 23.532], [7.601, 6.704, 23.165], [3.595, 3.211, 21.586], [8.847, 6.707, 21.576], [6.453, 4.956, 23.595], [2.345, 3.202, 23.17], [7.601, 10.204, 23.162], [5.012, 1.455, 22.07], [8.85, 10.206, 21.576], [2.347, 10.202, 23.168], [-0.452, 8.535, 19.984], [0.774, 3.559, 18.932], [3.065, 1.991, 14.019], [0.076, 6.814, 19.082], [2.347, 6.702, 23.17], [5.013, 8.456, 22.07], [8.776, 10.048, 19.396], [2.94, 4.296, 16.016], [-0.073, 5.001, 20.015], [2.827, 2.308, 16.045], [8.927, 5.535, 16.474], [4.935, 2.505, 13.359], [0.428, 0.894, 12.419], [5.445, 9.987, 17.208], [2.568, 0.133, 15.722], [6.985, 4.653, 15.88], [0.744, 2.406, 15.003], [-0.207, 10.371, 15.066], [8.704, 6.62, 18.359], [2.222, 7.104, 14.671], [2.555, 4.759, 12.502], [1.422, 0.61, 14.053], [1.405, 6.195, 13.033], [3.615, 8.848, 14.889], [3.533, 6.571, 17.282], [5.131, 3.034, 15.354], [1.358, 0.575, 18.982], [8.314, 9.93, 17.127], [4.017, 2.16, 17.63], [9.45, 1.6, 16.554], [8.367, 7.618, 15.763], [5.074, 4.838, 16.889]]}, "notes_on_the_results": {"known_limit": "Where our DFT code holds a lanthanide's 4f shell in the core, it uses pslibrary's PAW files with an added f projector. That projector was set by agreement with VASP, so a repeat in VASP isn't wholly independent. "}, "run_times": ["melt and quench of 2 cells with the learned potential PET-MAD, 64 runs (166 atoms): 2,540 to 7,335 s each on 4 vCPUs (AMD EPYC, Intel Xeon).", "r²SCAN relaxation in our DFT code, 127 runs (166 atoms): 110 to 2,167 s each on 16 vCPUs (AMD EPYC, Intel Xeon).", "HSE06 single point in our DFT code, 3 runs (166 atoms): 571 to 743 s each on 16 vCPUs (AMD EPYC)."]}